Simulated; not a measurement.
{"formula": "MnGe(BO3)2", "space_group": "R-3", "property": "phonon spectrum", "method": {"name": "harmonic phonons by finite displacements in r²SCAN+U", "program": "The DFT code for the forces and phonopy 4.13 for the interpolation, with our own scripts for the force constants and sums", "known_error": "In our tests of r²SCAN on magnetic insulators, mostly with a U, the highest optical frequency at Γ, without any longitudinal shift, was typically 1% from the measured one and at worst 35% (17 crystals), and the entropy, which lacks the spins' part, up to 22% too low (4)."}, "notes": ["The force constants are from frozen waves at 8 distinct wavevectors, on a superlattice that is at least 9 Å across.", "Its magnetic state has less symmetry than its space group, as has any distortion that comes with it, which can split modes, and where it makes two kinds of one named point, the softer is listed.", "The LO–TO splitting is from Born charges and ε∞ found by perturbation theory with PBEsol+U, on the crystal as relaxed in PBEsol+U, with a U of 3.9 eV on Mn, so the longitudinal modes and the highest frequency are less sure than the rest.", "The optical frequencies at Γ are without the shift of the longitudinal modes.", "On a superlattice under 10 Å across the displacements may be off by 5% or more, since it has few of the long waves on which they rest.", "The sums over the modes are given whether or not the crystal survives to each temperature, and leave out anharmonicity, thermal expansion and the spins' part.", "An instability between the calculated wavevectors could be missed, as could a weak one to a uniform strain.", "The Debye temperature is that of a Debye spectrum with the same mean frequency, and can lie far from the usual one, which rests on the sound waves.", "The dispersion's lines are in the reciprocal axes of the conventional cell, and run from Γ up to the wave that doubles the primitive cell. A point with * is interpolated, which is least sure for the lowest branches, and can make a real mode imaginary. At ζ = 0 the longitudinal modes have their shift for that direction. On a superlattice under 10 Å across, a low mode with * can be off by half or more, as one was in our test of HfVGe. The moments make some equivalent directions unlike. Each line is only one of those, and its indices don't say which.", "Wavevectors q are in the reciprocal axes of the conventional cell.", "The remaining notes are on the crystal's structure and ground state.", "In our tests on oxides of divalent Mn or Ni, the gap in r²SCAN with a U was mostly too narrow, by up to 1.8 eV.", "r²SCAN+U can choose the wrong magnetic order, or give one to a crystal that really has none."], "structure": {"cell": {"a": 4.635, "c": 14.838}, "sites": [["Mn", "3a", 0, 0, 0], ["Ge", "3b", 0, 0, 0.5], ["B", "6c", 0, 0, 0.2387], ["O", "18f", 0.0218, 0.3873, 0.9081]], "relaxed_in": "r²SCAN+U (U = 1.7 eV on Mn)", "starting_structure": "a calculated one from the Open Quantum Materials Database"}, "values": {"has_imaginary_modes": false, "highest_frequency_cm-1": 1400, "optical_frequencies_at_gamma_cm-1": [182, 182, 205, 263, 263, 289, 289, 344, 368, 393, 393, 408, 408, 425, 480, 663, 663, 690, 690, 711, 741, 962, 967, 1242, 1242, 1245, 1245], "highest_longitudinal_frequency_at_gamma_cm-1": 1400, "frequencies_at_zone_boundary_cm-1": {"q = (0, 0, 3/2)": [95, 95, 147, 147, 179, 228, 255, 255, 311, 311, 352, 368, 387, 387, 409, 409, 458, 468, 668, 668, 685, 685, 756, 793, 966, 967, 1236, 1236, 1252, 1252], "q = (0, 1/2, 1)": [124, 152, 158, 173, 214, 234, 265, 283, 308, 310, 338, 368, 371, 415, 437, 450, 452, 459, 632, 647, 674, 686, 726, 732, 958, 962, 1241, 1278, 1296, 1369], "q = (1/2, 0, 1/2)": [145, 150, 174, 182, 184, 228, 267, 295, 296, 324, 325, 364, 386, 395, 412, 442, 458, 462, 633, 646, 679, 692, 725, 728, 958, 961, 1245, 1280, 1312, 1371]}, "dispersion_cm-1": {"(ζ, 0, 0)": {"ζ = 0": [0, 0, 0, 182, 198, 205, 263, 263, 289, 304, 344, 368, 393, 408, 408, 425, 480, 487, 663, 663, 690, 701, 711, 741, 962, 967, 1242, 1242, 1245, 1400], "ζ = 3/4*": [109, 119, 160, 176, 186, 231, 246, 280, 309, 327, 335, 364, 394, 395, 420, 429, 449, 466, 644, 669, 674, 685, 735, 753, 959, 963, 1239, 1268, 1283, 1324], "ζ = 3/2": [124, 152, 158, 173, 214, 234, 265, 283, 308, 310, 338, 368, 371, 415, 437, 450, 452, 459, 632, 647, 674, 686, 726, 732, 958, 962, 1241, 1278, 1296, 1369]}, "(ζ, ζ, 0)": {"ζ = 0": [0, 0, 0, 182, 198, 205, 263, 263, 289, 304, 344, 368, 393, 408, 408, 425, 480, 487, 663, 663, 690, 701, 711, 741, 962, 967, 1242, 1242, 1245, 1400], "ζ = 1/3*": [142, 154, 169, 174, 237, 244, 258, 260, 322, 327, 344, 346, 381, 396, 400, 447, 457, 462, 647, 654, 671, 673, 726, 726, 960, 960, 1267, 1274, 1305, 1364], "ζ = 1/2": [124, 152, 158, 173, 214, 234, 265, 283, 308, 310, 338, 368, 371, 415, 437, 450, 452, 459, 632, 647, 674, 686, 726, 732, 958, 962, 1241, 1278, 1296, 1369]}, "(0, 0, ζ)": {"ζ = 0": [0, 0, 0, 182, 182, 263, 263, 270, 289, 289, 361, 368, 393, 393, 408, 408, 454, 480, 663, 663, 690, 690, 741, 793, 962, 970, 1242, 1242, 1245, 1245], "ζ = 3/4*": [59, 59, 111, 169, 169, 256, 256, 257, 302, 302, 357, 368, 390, 390, 409, 409, 455, 475, 665, 665, 688, 688, 749, 793, 963, 969, 1238, 1238, 1250, 1250], "ζ = 3/2": [95, 95, 147, 147, 179, 228, 255, 255, 311, 311, 352, 368, 387, 387, 409, 409, 458, 468, 668, 668, 685, 685, 756, 793, 966, 967, 1236, 1236, 1252, 1252]}}, "density_of_states": {"bin_width_cm-1": 100, "percent_of_modes": [1, 14, 12, 18, 15, 0, 13, 7, 0, 7, 0, 0, 9, 4]}, "mean_frequency_cm-1": 555, "mean_frequency_by_element_cm-1": {"Mn": 181, "Ge": 282, "B": 906, "O": 546}, "debye_temperature_of_the_mean_frequency_K": 1065, "widest_gap_cm-1": 264, "branch_groups": [{"branches": 18, "range_cm-1": [0, 487], "kinetic_energy_percent": {"O": 59, "Mn": 17, "Ge": 16}}, {"branches": 4, "range_cm-1": [631, 701], "kinetic_energy_percent": {"O": 90}}, {"branches": 2, "range_cm-1": [711, 793], "kinetic_energy_percent": {"B": 62, "O": 37}}, {"branches": 2, "range_cm-1": [957, 970], "kinetic_energy_percent": {"O": 99}}, {"branches": 4, "range_cm-1": [1234, 1400], "kinetic_energy_percent": {"B": 73, "O": 27}}], "zero_point_energy_meV_per_atom": 103.2, "vibrational_free_energy_meV_per_atom": {"50 K": 103, "100 K": 103, "200 K": 97, "298 K": 87, "600 K": 25, "1000 K": -106}, "vibrational_entropy_J_per_K_mol_atoms": {"50 K": 0.4, "100 K": 2.3, "200 K": 7.7, "298 K": 12.9, "600 K": 25.7, "1000 K": 37.0}, "isochoric_heat_capacity_J_per_K_mol_atoms": {"50 K": 1.2, "100 K": 4.8, "200 K": 11.1, "298 K": 15.2, "600 K": 20.9, "1000 K": 23.2}, "isochoric_specific_heat_at_298_K_J_per_g_K": 0.618, "mean_on_site_force_constant_N_per_m": {"Mn": 125, "Ge": 430, "B": 625, "O": 362}, "rms_displacement_along_one_axis_at_298_K_Å": {"Mn": 0.075, "Ge": 0.056, "B": 0.065, "O": 0.07}, "rms_displacement_along_one_axis_at_0_K_Å": {"Mn": 0.043, "Ge": 0.033, "B": 0.05, "O": 0.051}, "rms_displacement_by_axis_at_298_K_Å": {"Mn": {"c": 0.073, "perpendicular to c": 0.076}, "Ge": {"c": 0.061, "perpendicular to c": 0.053}, "B": {"c": 0.074, "perpendicular to c": 0.06}, "O": {"c": 0.081, "perpendicular to c": 0.064}}}, "ground_state": {"method": "r²SCAN+U", "program": "dft", "energy_above_hull_meV_per_atom": 0, "magnetic_order": "antiferromagnetic"}, "notes_on_the_results": {"notes": ["The zone's boundary is listed only where a wave doubles the cell. The softest mode there has 47% of its kinetic energy on O, 43% on Ge and 10% on B, and moves the atoms mostly perpendicular to c.", "The forces are those of its calculated antiferromagnetic order at 0 K."]}, "run_times": {"this_property": ["r²SCAN+U single point, 153 runs (spin-polarised): from 7 s (20 atoms, 72 k-points) to 25 s (40 atoms, 36 k-points) on 16 vCPUs (AMD EPYC), summing to 38 min.", "PBEsol+U single point (20 atoms, 60 k-points, spin-polarised): 13 s on 4 vCPUs (AMD EPYC).", "PBEsol+U single point (20 atoms, 224 k-points, spin-polarised): 14 s on 16 vCPUs (AMD EPYC).", "PBEsol+U relaxation (20 atoms, 60 k-points, spin-polarised, 6 steps): 13 s on 16 vCPUs (AMD EPYC).", "PBEsol+U single point with band energies, 2 runs (20 atoms, 224 k-points, spin-polarised): 12 s (bands at 8 k-points) and 24 s (bands at 199 k-points) on 16 vCPUs (AMD EPYC).", "PBEsol+U DFPT permittivity and Born charges with their ground state (20 atoms, 60 k-points, further k-points of its own for the field's response, spin-polarised): 26 s on 16 vCPUs (AMD EPYC).", "phonopy, phonon spectrum and thermal properties from given force constants (10 atoms): 7 s on 4 vCPUs (Intel Xeon).", "phonopy, phonon density of states from given force constants (10 atoms): 4 s on 4 vCPUs (Intel Xeon).", "phonopy, phonon dispersion from given force constants (10 atoms): 3 s on 4 vCPUs (Intel Xeon).", "Together these used 11 vCPU-hours."]}}